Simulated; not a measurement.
{"formula": "C12H11BrO4S", "space_group": "P-1", "property": "effective masses", "method": {"name": "r²SCAN+rVV10 without spin–orbit coupling or phonons, as the bare bands' conductivity masses, averaged over each edge's carriers at 300 K", "program": "The DFT code and BoltzTraP2 26.3.1"}, "notes": ["A carrier's mass is the harmonic mean over directions.", "The distance to the next band is the least at one k-point, among the states within 0.1 eV of the edge.", "A density-of-states mass gives the effective density of states at 300 K, and can lie under the conductivity mass where a band isn't parabolic.", "Values are capped at 50 mₑ. A heavier mass is only rough, and the interpolation's noise can make it far too light.", "Coordinates of k are in the reciprocal axes of the conventional cell.", "The remaining notes are on the crystal's structure and ground state.", "In a crystal of molecules, the gap in r²SCAN+rVV10 was typically 35 to 45% narrower than by G₀W₀ in our tests."], "caution": "The crystal's structure or ground state is in some doubt; see the notes after the results.", "structure": {"cell": {"a": 7.798, "b": 8.53, "c": 10.077, "alpha": 79.87, "beta": 78.5, "gamma": 68.17}, "sites": [["C", "2i", -0.0085, 0.277, 0.0581], ["C", "2i", 0.0067, 0.8789, 0.2623], ["C", "2i", 0.0189, 0.7135, 0.4875], ["C", "2i", 0.0499, 0.2315, 0.6367], ["C", "2i", 0.1381, 0.9383, 0.2908], ["C", "2i", 0.151, 0.7721, 0.5156], ["C", "2i", 0.2051, 0.8852, 0.4161], ["C", "2i", 0.2323, 0.0514, 0.2191], ["C", "2i", 0.3441, 0.0609, 0.303], ["C", "2i", 0.3972, 0.3378, 0.2309], ["C", "2i", 0.4787, 0.5815, 0.1506], ["C", "2i", 0.4756, 0.1527, 0.286], ["H", "2i", 0.0304, 0.6336, 0.8697], ["H", "2i", 0.0297, 0.6562, 0.0435], ["H", "2i", 0.032, 0.372, 0.4368], ["H", "2i", 0.0497, 0.082, 0.8329], ["H", "2i", 0.0992, 0.7982, 0.91], ["H", "2i", 0.2056, 0.732, 0.6117], ["H", "2i", 0.4126, 0.6583, 0.2349], ["H", "2i", 0.3809, 0.6129, 0.0783], ["H", "2i", 0.3999, 0.9077, 0.7855], ["H", "2i", 0.3931, 0.3975, 0.8986], ["H", "2i", 0.4784, 0.8562, 0.6166], ["O", "2i", 0.2495, 0.9932, 0.9722], ["O", "2i", 0.2373, 0.417, 0.213], ["O", "2i", 0.3282, 0.9622, 0.4241], ["O", "2i", 0.4667, 0.5963, 0.7974], ["S", "2i", 0.2326, 0.1372, 0.0472], ["Br", "2i", 0.2355, 0.3105, 0.6692]], "relaxed_in": "r²SCAN+rVV10", "starting_structure": "a measured one from the Crystallography Open Database"}, "values": {"electron_mass_mₑ": 3.6, "electron_masses_by_direction_mₑ": {"at 9° from [10−1]": 2.6, "at 15° from [101]": 3.4, "at 14° from b": 6.7}, "electron_density_of_states_mass_mₑ": 3.1, "effective_density_of_conduction_states_at_300_K_per_cm3": 1.4e+20, "conduction_bottom_at": "zone-boundary point k = (0, 0.5, 0.5)", "distance_to_the_next_conduction_band_eV": 0.25, "hole_mass_mₑ": 5.6, "hole_masses_by_direction_mₑ": {"at 14° from a": 2.7, "at 4° from c": 6.5, "at 4° from the normal to the ac plane": "over 50"}, "hole_density_of_states_mass_mₑ": 5.2, "effective_density_of_valence_states_at_300_K_per_cm3": 3e+20, "valence_top_at": "zone-boundary point k = (0.5, 0.5, 0)", "distance_to_the_next_valence_band_eV": 0.18}, "ground_state": {"method": "r²SCAN+rVV10", "program": "dft", "energy_above_hull_meV_per_atom": 268, "magnetic_order": "none"}, "notes_on_the_results": {"notes": ["Holes, whose edge lies at the zone-boundary point k = (0.5, 0.5, 0): 2.73 mₑ at 14° from a, 6.52 at 4° from c and 57 at 4° from the normal to the ac plane, with a harmonic mean of 5.59. Their density-of-states mass, with all bands and valleys, is 5.25 mₑ. At the edge's own wavevector, the next band lies 0.29 eV lower. Among the states within 0.1 eV of the edge, that vertical distance falls to about 0.18 eV.", "The remaining notes are on the crystal's structure and ground state.", "The crystal's relaxation moved far from the starting structure.", "Its volume ends 9% smaller and its cell's b ends 6% shorter than in the measured structure from which it began. The calculation leaves out thermal and zero-point expansion."], "on_the_method": {"known_error": "We have no test on crystals of molecules or on bands as narrow as its electrons' and holes', whose masses depend strongly on the functional, and whose real carriers often hop as small polarons."}}, "run_times": {"this_property": ["r²SCAN+rVV10 single point with band energies, 5 runs (58 atoms, 18 k-points): from 8 s (bands at 14 k-points) to 1.8 min (bands at 320 k-points) on 16 vCPUs, summing to 4.7 min.", "BoltzTraP2, band interpolation and Boltzmann transport (58 atoms, 6 bands, 315 irreducible k-points): 4 s on 4 vCPUs (AMD EPYC).", "Together these used 75 vCPU-minutes."]}}